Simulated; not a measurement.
{"formula": "RaMnF4", "space_group": "Cmc2_1", "property": "magnetocrystalline anisotropy and orbital moments", "method": {"name": "r²SCAN with spin–orbit coupling, in the projected form, by second variation, without the spins' canting", "program": "dft", "known_error": "On insulators with first-row d³ or high-spin d⁵ ions in our tests, it missed the measured anisotropy by up to 0.35 meV per magnetic atom. On eight of those in the DFT code, second variation missed by up to 0.13 meV, which was half of that crystal's measured value, and gave the wrong sign for one with a tiny anisotropy. r²SCAN has no unique form for spins that can tilt. On 60 random magnets with small cells, in the DFT code but with older PAW data and coarser k-meshes, the spin–orbit part in its multicollinear form, which we trust less, differed from the projected form's by a median of 21%, and had the other sign for 6."}, "notes": ["With so heavy an element, second variation can be a third off a self-consistent result.", "The anisotropy is for 0 K, and includes the dipolar energy. We haven't tested the orbital moments against measurements.", "An element's sites are numbered as they come in the structure.", "The remaining notes are on the crystal's structure and ground state.", "Nearly all the compounds of Ra from which the hull is built are copies of like elements' compounds, so a missing competing phase is likelier than usual.", "In our tests on five chlorides and bromides, the gap in r²SCAN with a U was up to 1.5 eV too narrow. We have tested no fluoride, whose gap may be several eV too narrow.", "r²SCAN+U can choose the wrong magnetic order, or give one to a crystal that really has none."], "structure": {"cell": {"a": 4.338, "b": 15.08, "c": 6.083}, "sites": [["Ra", "4a", 0, 0.1502, 0], ["Mn", "4a", 0, 0.4137, 0.0399], ["F", "4a", 0, 0.0775, 0.553], ["F", "4a", 0, 0.3005, 0.2414], ["F", "4a", 0, 0.3301, 0.7712], ["F", "4a", 0, 0.4677, 0.3696]], "relaxed_in": "r²SCAN+U (U = 1.7 eV on Mn)", "starting_structure": "a guess, made by putting other elements into another crystal's structure, with its cell estimated from like compounds, by learned potentials and a fit to DFT's volumes"}, "values": {"anisotropy_constant_MJ_per_m3": 0.0036, "anisotropy_energy_meV_per_magnetic_atom": 0.0023, "easy_axis": "c", "hard_axis": "[1 0.05 0]", "direction_is_clear_of_the_known_error": false, "orbital_moments_μB": {"spins along c": {"Mn": 0.002}, "spins along [−0.55 1 0]": {"Mn": 0.002}}}, "ground_state": {"method": "r²SCAN+U", "program": "dft", "energy_above_hull_meV_per_atom": 0, "magnetic_order": "antiferromagnetic"}, "notes_on_the_results": {"notes": ["In the calculated order, spins are opposed in all of the Mn–Mn pairs at 4.00 Å and in all at 4.34 Å. The real crystal's pattern can be another.", "Spin–orbit coupling is added to the collinear state by second variation. In r²SCAN the spin moments within atomic spheres are Mn ±4.18, F2 ±0.03, F3 ±0.04 μB. This calculation leaves out the U, so its moments and gap differ from the ground state's. Without spin–orbit coupling, and on a rough k-mesh, the gap is about 3.2 eV.", "The easiest direction comes out as c. Spins along [−0.55 1 0] cost 0.0023 meV per magnetic atom more, and along [1 0.05 0], the hardest, 0.0272. The barrier between the first two is K = 0.0036 MJ/m³, to within about 0.0004 from the k-points and their smearing. K is less than semilocal functionals usually miss by in an insulator, so which direction is easier isn't settled. The order has less symmetry than the crystal, and this is for the domain whose spins are reversed by the shortest step along [1 −1 0] and kept by that along [110].", "In meV per magnetic atom, the energy along [−0.55 1 0] less that along c is made of +0.0036 from spin–orbit coupling in second variation and −0.0014 from the dipolar fields between the atoms (without a sample's shape). Half the change in each element's spin–orbit energy is Ra +0.0018, Mn +0.0012, F +0.0004. That splits what two elements cause together equally between them, and would add up to the first part if second order were exact.", "Orbital moments are means over a site's atoms, projected on orthogonalised (Löwdin) atomic orbitals, in second variation, and positive where parallel to the atom's spin.", "The dipolar part is summed over the spin density of the run without spin–orbit coupling. It leaves out each atom's field on itself, taking an atom to be all the points that lie nearest to it. With touching spheres as the atoms, it would be −0.0013 meV per magnetic atom, in place of −0.0014.", "In its projected form, r²SCAN sees the spin density only along the direction that is being tested, so a tilt of the spins away from that direction has no exchange field. Symmetry lets the spins cant when they lie along some of these directions. The projected form leaves out the energy of that canting, which can exceed the whole anisotropy, and reverse its sign. Second variation in the multicollinear form, which includes canting but can also give an ion a false anisotropy, above all one of spin ½, would make the whole energy along [−0.55 1 0] less that along c +0.0024 meV per magnetic atom, in place of +0.0023.", "The finest k-mesh has 192 points, with a smearing of 0.05 eV. The directions are compared by their free energies at that smearing. The PAW data and the cutoff, of 627 eV, are the defaults of the DFT code."]}, "run_times": {"this_property": ["r²SCAN single point (24 atoms, 24 k-points, spin-polarised): 17 s on 8 vCPUs (Intel Xeon).", "NumPy and SciPy, dipolar sum over the spin density: 11 s on 8 vCPUs (Intel Xeon).", "r²SCAN single point with force-theorem magnetic anisotropy, continued from the converged state, 3 runs (24 atoms, 24 k-points, spin-polarised): from 80 s to 5.2 min (192-point k-mesh for the non-self-consistent bands) on 8 vCPUs (Intel Xeon), summing to 11 min.", "Together these used 93 vCPU-minutes."]}}